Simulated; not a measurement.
{"formula": "CeCrSbO6", "space_group": "P-31c", "property": "magnetocrystalline anisotropy and orbital moments", "method": {"name": "r²SCAN with spin–orbit coupling, in the projected form, by second variation", "program": "dft", "known_error": "On insulators with first-row d³ or high-spin d⁵ ions in our tests, it missed the measured anisotropy by up to 0.35 meV per magnetic atom. On eight of those in the DFT code, second variation missed by up to 0.13 meV, which was half of that crystal's measured value, and gave the wrong sign for one with a tiny anisotropy. r²SCAN has no unique form for spins that can tilt. On 60 random magnets with small cells, in the DFT code but with older PAW data and coarser k-meshes, the spin–orbit part in its multicollinear form, which we trust less, differed from the projected form's by a median of 21%, and had the other sign for 6. In the projected form, second variation came within 10% of self-consistent runs for 56 of the 58 of those that had both."}, "notes": ["The anisotropy is for 0 K, and includes the dipolar energy. We haven't tested the orbital moments against measurements.", "The remaining notes are on the crystal's structure and ground state.", "In our tests on oxides, the gap in r²SCAN with a U missed measured ones by 0.5 eV on average, and was about as often too wide as too narrow.", "r²SCAN+U can choose the wrong magnetic order, or give one to a crystal that really has none."], "structure": {"cell": {"a": 5.162, "c": 9.775}, "sites": [["Ce", "2b", 0, 0, 0], ["Cr", "2c", "1/3", "2/3", 0.25], ["Sb", "2d", "2/3", "1/3", 0.25], ["O", "12i", 0, 0.3572, 0.639]], "relaxed_in": "r²SCAN+U (U = 1 eV on Ce and 1 eV on Cr)", "starting_structure": "a calculated one from the Alexandria database"}, "values": {"anisotropy_constant_MJ_per_m3": 0.014, "anisotropy_energy_meV_per_magnetic_atom": 0.0096, "easy_axis": "[1 0 −0.05]", "hard_axis": "[0.17 0 1]", "direction_is_clear_of_the_known_error": false, "orbital_moments_μB": {"spins along [1 0 −0.05]": {"Ce": -0.017, "Cr": -0.03}, "spins along [120]": {"Ce": -0.026, "Cr": -0.03}}}, "ground_state": {"method": "r²SCAN+U", "program": "dft", "energy_above_hull_meV_per_atom": 40, "magnetic_order": "antiferromagnetic"}, "notes_on_the_results": {"notes": ["In the calculated order, spins are opposed in 2/3 of the Cr–Cr pairs at 5.16 Å and in 2/3 at 5.72 Å. The real crystal's pattern can be another.", "Spin–orbit coupling is added to the collinear state by second variation. In r²SCAN the spin moments within atomic spheres are Ce ±0.05, Cr ±2.35 μB. This calculation leaves out the U, so its moments and gap differ from the ground state's. Without spin–orbit coupling, and on a rough k-mesh, the gap is about 0.8 eV.", "The easiest direction comes out as [1 0 −0.05]. Spins along [120] cost 0.0096 meV per magnetic atom more, and along [0.17 0 1], the hardest, 0.0441. The barrier between the first two is K = 0.0136 MJ/m³, to within about 0.0004 from the k-points and their smearing. K is less than semilocal functionals usually miss by in an insulator, so which direction is easier isn't settled. The order has less symmetry than the crystal, and this is for the domain whose spins are reversed by the shortest step along [110] and kept by that along a.", "In meV per magnetic atom, the energy along [120] less that along [1 0 −0.05] is made of −0.0042 from spin–orbit coupling in second variation and +0.0137 from the dipolar fields between the atoms (without a sample's shape). Half the change in each element's spin–orbit energy is Ce +0.0000, Cr −0.0022, Sb −0.0016, O −0.0008. That splits what two elements cause together equally between them, and would add up to the first part if second order were exact.", "Orbital moments are means over a site's atoms, projected on orthogonalised (Löwdin) atomic orbitals, in second variation, and positive where parallel to the atom's spin.", "The dipolar part is summed over the spin density of the run without spin–orbit coupling. It leaves out each atom's field on itself, taking an atom to be all the points that lie nearest to it. With touching spheres as the atoms, it would be +0.0138 meV per magnetic atom, in place of +0.0137.", "In its projected form, r²SCAN sees the spin density only along the direction that is being tested, so a tilt of the spins away from that direction has no exchange field.", "The finest k-mesh has 360 points, with a smearing of 0.05 eV. The directions are compared by their free energies at that smearing. The PAW data and the cutoff, of 594 eV, are the defaults of the DFT code."]}, "run_times": {"this_property": ["r²SCAN single point, 2 runs (36 atoms, spin-polarised): 37 s (24 k-points) and 42 s (45 k-points) on 8 vCPUs (Intel Xeon).", "NumPy and SciPy, dipolar sum over the spin density: 26 s on 8 vCPUs (Intel Xeon).", "r²SCAN single point with force-theorem magnetic anisotropy, continued from the converged state (36 atoms, 45 k-points, 360-point k-mesh for the non-self-consistent bands, spin-polarised): 15 min on 8 vCPUs (Intel Xeon).", "Together these used 2.2 vCPU-hours."]}}